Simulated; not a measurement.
{"formula": "CdSiP2", "space_group": "I-42d", "property": "the optical frequencies, with the atoms that move in each", "method": {"name": "lattice dynamics at Γ, starting from the crystal as relaxed in PBE0", "program": "our DFT code", "run_in": "PBE0", "as_run": ["Our DFT code calculated the vibrations at Γ by perturbation theory in PBE0, for the relaxed crystal. The force constants come from a coarser k-mesh than usual, and are corrected by the change that r²SCAN shows between the two."], "in_general": "The harmonic frequencies at the zone centre of the primitive cell are calculated in the ground state's own method and magnetic order, for a metal or an insulator. They leave out the longitudinal shift, anharmonicity and the rest of the zone, so they can't show that a crystal is stable. Against 15 or more crystals' measurements, r²SCAN's and HSE06's highest frequency was typically 2 or 3% off, more if soft. Our DFT code gives the force constants, or VASP the forces on displaced atoms, from which our own scripts take them. The scripts impose the crystal's symmetry and the acoustic sum rule, and find the modes."}, "notes": ["Our DFT code calculated the vibrations at Γ by perturbation theory in PBE0, for the relaxed crystal. The force constants come from a coarser k-mesh than usual, and are corrected by the change that r²SCAN shows between the two."], "values": {"lowest_optical_vibration_at_Γ_in_cm⁻¹": 71, "highest_vibration_at_Γ_without_the_longitudinal_shift_in_cm⁻¹": 492}, "structure": {"cell": {"a": 5.689, "c": 10.483}, "sites": [["Cd", "4a", 0, 0, 0], ["Si", "4b", 0, 0, 0.5], ["P", "8d", 0.2964, 0.25, 0.125]], "relaxed_in": "PBE0", "starting_structure": "a calculated one from the Open Quantum Materials Database"}, "notes_on_the_results": {"notes": ["Optical vibrations at Γ in cm⁻¹, each with the element that has the largest share of its kinetic energy: 71 (×2, 83% Cd), 90 (93% Cd), 113 (38% Cd), 157 (×2, 36% Cd), 254 (×2, 50% P), 283 (×2, 86% P), 300 (100% P), 301 (85% P), 320 (62% P), 328 (100% P), 390 (100% P), 452 (67% Si), 456 (×2, 62% Si), 492 (55% P), 492 (×2, 53% Si). In a polar crystal these are the transverse frequencies.", "Each element's frequency in cm⁻¹, if one of its atoms moved in every primitive cell, all in step, with the other atoms held, as a root mean square over sites and directions: Cd 122, Si 381 and P 329. The root mean square of all the frequencies at Γ, with the three acoustic ones as zero, is 307 cm⁻¹."]}, "run_times": {"this_calculation": ["Our DFT code, PBE0 DFPT Γ-point phonons with their ground state (8 atoms, 75 k-points): 7.8 min on 32 vCPUs (AMD EPYC).", "Our DFT code, r²SCAN DFPT Γ-point phonons with their ground state, 2 runs (8 atoms): 44 s (75 k-points) and 51 s (5×5×5 k-mesh) on 16 vCPUs (AMD EPYC).", "Together these used 4.6 vCPU-hours."]}}